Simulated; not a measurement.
{"formula": "Pa(SeO3)2F", "space_group": "C2/c", "property": "phonon spectrum", "method": {"name": "harmonic phonons by finite displacements in r²SCAN", "program": "Our DFT code for the forces and phonopy 4.13 for the interpolation, with our own scripts for the force constants and sums", "known_error": "In our tests of r²SCAN, 11 of 136 crystals with a measured structure had an imaginary mode, and in 7 crystals whose lowest mode was at 20i to 73i cm⁻¹, VASP's lay within 9 cm⁻¹ of it."}, "notes": ["The force constants are from frozen waves at 6 distinct wavevectors, on a superlattice that is at least 13 Å across.", "The LO–TO splitting is from Born charges and ε∞ found by perturbation theory in our DFT code with r²SCAN.", "The optical frequencies at Γ are without the shift of the longitudinal modes.", "The zone's boundary is listed only where a wave doubles the cell.", "The dispersion's lines are in the reciprocal axes of the conventional cell, and run from Γ up to the wave that doubles the primitive cell. A point with * is interpolated, which is least sure for the lowest branches, and can make a real mode imaginary. At ζ = 0 the longitudinal modes have their shift for that direction. A mode with * that lies below the lowest calculated one may be the interpolation's own error.", "A negative frequency is an imaginary one.", "Wavevectors q are in the reciprocal axes of the conventional cell.", "The vibrations are calculated without spin–orbit coupling, which can shift them with such heavy atoms.", "The remaining notes are on the crystal's structure and ground state.", "Few compounds of Pa have been made, so a missing competing phase is likelier than usual.", "Where empty 5f levels set the gap, that in r²SCAN can be far narrower than a hybrid functional's, and we haven't tested it against measurement.", "With spin–orbit coupling a gap in r²SCAN is usually too narrow, so it needn't be nearer the real one than the gap without."], "caution": "Some of these results are doubtful; see the notes after them.", "structure": {"cell": {"a": 11.95, "b": 7.071, "c": 8.765, "beta": 117.87}, "sites": [["Pa", "4e", 0, 0.2356, 0.25], ["Se", "8f", 0.1823, 0.3043, 0.7398], ["O", "8f", 0.0923, 0.2429, 0.5251], ["O", "8f", 0.1142, 0.4851, 0.2406], ["O", "8f", 0.1861, 0.1171, 0.2649], ["F", "4e", 0, 0.9342, 0.25]], "relaxed_in": "r²SCAN", "starting_structure": "a calculated one from the Alexandria database"}, "values": {"has_imaginary_modes": true, "most_imaginary_frequency_cm-1": -24, "most_imaginary_at": "q = (0, 0, 1/2)", "highest_frequency_cm-1": 910, "optical_frequencies_at_gamma_cm-1": [-23, -16, 15, 39, 60, 68, 77, 87, 98, 101, 104, 132, 136, 138, 145, 151, 155, 157, 166, 183, 191, 194, 202, 235, 245, 268, 269, 275, 292, 293, 295, 322, 322, 344, 344, 346, 351, 363, 382, 401, 402, 419, 426, 436, 447, 567, 589, 600, 673, 677, 684, 685, 827, 851, 858, 873, 902], "highest_longitudinal_frequency_at_gamma_cm-1": 910, "frequencies_at_zone_boundary_cm-1": {"q = (0, 0, 1/2)": [-24, -24, 29, 29, 33, 33, 49, 49, 64, 64, 76, 76, 121, 121, 135, 135, 146, 146, 156, 156, 164, 164, 179, 179, 187, 187, 252, 252, 269, 269, 288, 288, 294, 294, 322, 322, 344, 344, 359, 359, 367, 367, 404, 404, 423, 423, 445, 445, 577, 577, 669, 669, 685, 685, 801, 801, 871, 871, 891, 891], "q = (1/2, 1/2, 1/2)": [9, 25, 47, 56, 63, 69, 78, 83, 94, 96, 102, 114, 115, 132, 133, 137, 142, 154, 157, 160, 171, 171, 177, 187, 205, 210, 232, 244, 252, 259, 264, 265, 286, 286, 317, 324, 333, 343, 350, 371, 372, 377, 408, 423, 434, 439, 439, 460, 576, 592, 630, 633, 683, 683, 778, 828, 858, 861, 905, 906], "q = (1, 0, 0)": [12, 25, 55, 59, 60, 65, 67, 70, 96, 114, 117, 120, 128, 130, 130, 139, 153, 153, 154, 156, 163, 188, 196, 199, 215, 226, 230, 234, 250, 254, 258, 258, 287, 292, 326, 330, 339, 340, 348, 361, 362, 374, 402, 409, 416, 419, 463, 464, 590, 591, 602, 616, 680, 683, 832, 855, 861, 876, 888, 891], "q = (1/2, 1/2, 0)": [41, 50, 57, 61, 66, 68, 74, 78, 86, 98, 101, 107, 114, 121, 123, 143, 149, 152, 154, 164, 167, 174, 178, 196, 199, 212, 237, 238, 255, 257, 265, 267, 287, 289, 318, 326, 332, 347, 349, 357, 370, 383, 410, 419, 431, 437, 447, 470, 577, 592, 603, 642, 679, 685, 782, 831, 857, 868, 899, 907], "q = (1, 0, 1/2)": [48, 48, 55, 55, 65, 65, 85, 85, 97, 97, 111, 111, 121, 121, 132, 132, 148, 148, 153, 153, 191, 191, 198, 198, 218, 218, 232, 232, 248, 248, 267, 267, 284, 284, 327, 327, 337, 337, 350, 350, 380, 380, 403, 403, 417, 417, 461, 461, 590, 590, 613, 613, 680, 680, 844, 844, 870, 870, 886, 886]}, "dispersion_cm-1": {"(ζ, 0, 0)": {"ζ = 0": [-23, 0, 0, 0, 15, 31, 39, 60, 68, 77, 87, 98, 101, 104, 132, 136, 138, 151, 154, 155, 165, 166, 191, 194, 202, 235, 245, 246, 268, 274, 292, 292, 293, 295, 322, 327, 344, 344, 347, 351, 363, 382, 401, 402, 419, 426, 439, 447, 567, 589, 605, 677, 684, 685, 827, 849, 858, 869, 873, 902], "ζ = 1/4*": [-25, 10, 31, 34, 41, 44, 53, 57, 74, 77, 89, 90, 102, 111, 133, 133, 141, 151, 155, 159, 161, 169, 187, 196, 201, 237, 243, 246, 268, 272, 284, 287, 293, 294, 322, 327, 343, 344, 346, 352, 363, 382, 401, 403, 418, 422, 446, 450, 569, 590, 606, 669, 685, 686, 825, 850, 860, 869, 875, 901], "ζ = 1/2*": [-7, 17, 46, 49, 50, 53, 68, 77, 85, 91, 95, 99, 105, 118, 131, 136, 138, 153, 153, 159, 169, 175, 179, 199, 202, 236, 241, 249, 266, 267, 268, 271, 289, 291, 323, 328, 342, 343, 344, 355, 364, 379, 402, 406, 418, 418, 456, 456, 575, 589, 607, 651, 685, 685, 823, 852, 862, 869, 881, 898], "ζ = 1": [12, 25, 55, 59, 60, 65, 67, 70, 96, 114, 117, 120, 128, 130, 130, 139, 153, 153, 154, 156, 163, 188, 196, 199, 215, 226, 230, 234, 250, 254, 258, 258, 287, 292, 326, 330, 339, 340, 348, 361, 362, 374, 402, 409, 416, 419, 463, 464, 590, 591, 602, 616, 680, 683, 832, 855, 861, 876, 888, 891]}, "(0, ζ, 0)": {"ζ = 0": [-23, -16, 0, 0, 0, 15, 39, 60, 68, 77, 87, 99, 101, 104, 132, 136, 138, 145, 151, 157, 166, 183, 184, 193, 194, 202, 235, 246, 268, 269, 275, 293, 294, 295, 322, 324, 344, 345, 346, 351, 363, 382, 401, 415, 426, 436, 447, 497, 567, 589, 600, 673, 677, 685, 743, 831, 851, 858, 902, 910], "ζ = 1/6*": [-29, -16, 10, 26, 49, 50, 53, 65, 65, 77, 89, 100, 105, 105, 131, 134, 139, 144, 152, 157, 166, 182, 186, 192, 193, 202, 236, 244, 266, 269, 277, 286, 293, 295, 320, 322, 341, 346, 348, 351, 366, 382, 404, 417, 427, 435, 446, 495, 568, 587, 601, 673, 679, 680, 746, 830, 851, 859, 903, 909], "ζ = 1/2*": [27, 40, 53, 56, 63, 69, 74, 74, 86, 99, 103, 117, 119, 119, 131, 138, 141, 149, 156, 162, 170, 182, 186, 194, 200, 202, 228, 239, 259, 260, 265, 267, 284, 292, 320, 321, 333, 347, 350, 357, 372, 380, 414, 427, 428, 435, 440, 481, 577, 584, 600, 650, 677, 684, 769, 837, 855, 865, 901, 908], "ζ = 1": [12, 25, 55, 59, 60, 65, 67, 70, 96, 114, 117, 120, 128, 130, 130, 139, 153, 153, 154, 156, 163, 188, 196, 199, 215, 226, 230, 234, 250, 254, 258, 258, 287, 292, 326, 330, 339, 340, 348, 361, 362, 374, 402, 409, 416, 419, 463, 464, 590, 591, 602, 616, 680, 683, 832, 855, 861, 876, 888, 891]}, "(0, 0, ζ)": {"ζ = 0": [-23, -3, 0, 0, 0, 15, 39, 60, 68, 77, 88, 98, 101, 104, 132, 136, 138, 146, 151, 155, 159, 166, 184, 191, 194, 208, 235, 245, 268, 270, 292, 293, 293, 295, 322, 322, 344, 344, 351, 354, 363, 382, 401, 402, 419, 426, 447, 447, 567, 589, 664, 677, 684, 685, 787, 827, 858, 873, 882, 902], "ζ = 1/4*": [-27, -14, 6, 20, 21, 25, 41, 62, 64, 66, 81, 91, 103, 123, 133, 136, 142, 147, 147, 157, 161, 163, 184, 185, 192, 196, 244, 251, 269, 270, 290, 291, 294, 294, 322, 322, 344, 344, 354, 358, 362, 377, 402, 403, 420, 425, 446, 447, 570, 585, 665, 674, 685, 685, 790, 818, 861, 879, 880, 899], "ζ = 7/24*": [-27, -16, 14, 22, 23, 27, 41, 62, 62, 66, 78, 88, 107, 125, 133, 136, 144, 147, 147, 157, 161, 163, 184, 184, 192, 193, 246, 252, 269, 270, 289, 290, 294, 294, 322, 322, 344, 344, 355, 359, 362, 376, 403, 404, 421, 425, 446, 446, 571, 584, 666, 673, 685, 685, 791, 816, 863, 878, 882, 898], "ζ = 1/2": [-24, -24, 29, 29, 33, 33, 49, 49, 64, 64, 76, 76, 121, 121, 135, 135, 146, 146, 156, 156, 164, 164, 179, 179, 187, 187, 252, 252, 269, 269, 288, 288, 294, 294, 322, 322, 344, 344, 359, 359, 367, 367, 404, 404, 423, 423, 445, 445, 577, 577, 669, 669, 685, 685, 801, 801, 871, 871, 891, 891]}}, "density_of_states": {"bin_width_cm-1": 50, "percent_of_modes": [5, 12, 12, 12, 6, 10, 8, 6, 8, 2, 0, 3, 3, 4, 0, 1, 2, 5, 2], "percent_imaginary": 0.3}, "mean_frequency_cm-1": null, "zero_point_energy_meV_per_atom": null, "vibrational_entropy_J_per_K_mol_atoms": null, "isochoric_heat_capacity_J_per_K_mol_atoms": null}, "ground_state": {"method": "r²SCAN", "program": "our DFT code", "energy_above_hull_meV_per_atom": 0, "magnetic_order": "none"}, "notes_on_the_results": {"notes": ["There are imaginary modes at 2 of the 6 wavevectors that were calculated. The lowest calculated mode is 24i cm⁻¹ at q = (0, 0, 1/2). It has 78% of its kinetic energy on O and 11% on Pa. O moves furthest. So the crystal would probably distort at 0 K, unless zero-point motion prevents it. Heat can make such a structure stable, which harmonic phonons can't show.", "The sums over the modes don't count as values, since they need every mode to be real. With every imaginary mode, which is 0.3% of all, taken as a real one of the same size, the sums over the zone give a mean frequency of 325 cm⁻¹, a zero-point energy of 60.4 meV per atom, and at 298 K an entropy of 25.2 and a heat capacity of 19.7 J/(K·mol of atoms). The lowest gap in the spectrum runs from 298 to 317 cm⁻¹."]}, "run_times": {"this_property": ["Our DFT code, r²SCAN single point (20 atoms, 4×4×4 k-mesh): 27 s on 4 vCPUs (Intel Xeon).", "Our DFT code, r²SCAN single point, 140 runs: from 11 s (20 atoms, 4×4×4 k-mesh) to 96 s (40 atoms, 32 k-points) on 16 vCPUs, summing to 80 min.", "Our DFT code, r²SCAN DFPT permittivity and Born charges with their ground state (20 atoms, 30 k-points, 384-point k-mesh for the field's response in a reduced basis): 10 min on 16 vCPUs (Intel Xeon).", "phonopy, phonon spectrum and thermal properties from given force constants (20 atoms): 9 s on 4 vCPUs (AMD EPYC).", "phonopy, phonon density of states from given force constants (20 atoms): 5 s on 4 vCPUs (AMD EPYC).", "phonopy, phonon dispersion from given force constants (20 atoms): 2 s on 4 vCPUs (AMD EPYC).", "Together these used 24 vCPU-hours."]}}